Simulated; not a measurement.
{"formula": "Sc5Mg2RuRh2", "space_group": "P4/mbm", "property": "Bader charges", "method": {"name": "r²SCAN, with Bader's analysis of the density", "program": "our DFT code", "known_error": "In our tests on over 100 crystals, our DFT code's and VASP's mean charges of an element differed by 0.01 e in the median, and by about 0.3 e at most, in perchlorates, where our DFT code's match a calculation with all the electrons."}, "notes": ["A Bader charge is not an oxidation state: in a salt it's usually smaller, and in an alloy it also counts how the atoms share the space.", "Our own script averages the atoms' charges, and gives any maximum of the density on a bond between two like atoms of a non-metal or metalloid to those atoms.", "Electrons between the atoms, as in an electride, count as an atom's unless the density has a maximum there."], "structure": {"cell": {"a": 10.969, "c": 3.325}, "sites": [["Sc", "2c", 0, 0.5, 0.5], ["Sc", "8j", 0.0604, 0.1943, 0.5], ["Mg", "4g", 0.18, 0.68, 0], ["Ru", "2a", 0, 0, 0], ["Rh", "4g", 0.3696, 0.8696, 0]], "relaxed_in": "r²SCAN", "starting_structure": "a calculated one from the Alexandria database"}, "values": {"mean_charges_e": {"Sc": 1.37, "Mg": 0.64, "Ru": -2.75, "Rh": -2.7}, "mean_basin_volumes_Å3": {"Sc": 12.8, "Mg": 16.1, "Ru": 35.1, "Rh": 34.4}}, "ground_state": {"method": "r²SCAN", "program": "our DFT code", "energy_above_hull_meV_per_atom": 87, "magnetic_order": "none"}, "run_times": {"this_property": ["Our DFT code, r²SCAN single point with Bader charges (20 atoms, 256 k-points): 34 s on 16 vCPUs (Intel Xeon)."]}}